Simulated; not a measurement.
{"formula": "Na4AgF5", "space_group": "Immm", "property": "band gap", "method": {"name": "HSE06, without phonons or spin–orbit coupling, but for the values that name the coupling", "program": "dft", "known_error": "In our tests on 80 compounds of Cu or Ag, HSE06 missed the measured gap by 0.35 eV on average, and was usually too narrow."}, "notes": ["Coordinates of k are in the reciprocal axes of the conventional cell."], "values": {"band_gap_eV": 3.68, "gap_type": "indirect", "valence_top_at": "zone-boundary point k = (0.5, 0.5, 0.5)", "conduction_bottom_at": "Γ", "least_direct_gap_eV": 4.57, "least_direct_gap_at": "Γ", "band_gap_with_spin_orbit_eV": 3.64}, "structure": {"cell": {"a": 3.266, "b": 4.675, "c": 16.746}, "sites": [["Na", "4i", 0, 0, 0.2043], ["Na", "4i", 0, 0, 0.3977], ["Ag", "2a", 0, 0, 0], ["F", "2d", 0.5, 0, 0.5], ["F", "4j", 0.5, 0, 0.1116], ["F", "4j", 0.5, 0, 0.3012]], "relaxed_in": "r²SCAN", "starting_structure": "a calculated one, made by putting other elements into a structure from the Materials Project or the Crystallography Open Database and relaxing it with the learned potential PET-OMat"}, "ground_state": {"method": "r²SCAN", "program": "dft", "energy_above_hull_meV_per_atom": 15, "band_gap_eV": 2.25, "magnetic_order": "none"}, "notes_on_the_results": {"notes": ["The gap with spin–orbit coupling is HSE06's, less the 0.04 eV that the coupling takes from the gap in r²SCAN on this structure."]}, "run_times": {"this_property": ["HSE06 single point with band energies (10 atoms, 100 k-points, bands at 3 k-points): 12 s on 16 vCPUs (AMD EPYC).", "r²SCAN+SOC single point with band energies (10 atoms, 80 k-points, with a search for the band edges over many further k-points): 12 s on 16 vCPUs (Intel Xeon).", "Together these used 6.4 vCPU-minutes.", "Of these, the runs added for a study of the band edges with spin–orbit coupling (methods run: r²SCAN+SOC) used 3.2 vCPU-minutes.", "A calculation may also rest on runs that weren't added for it."]}}